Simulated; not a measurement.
{"reaction": "PdMe2(PMe3)2 → PdMe(PMe3)2 + Me", "what": "Loss of Me from dimethylbis(trimethylphosphine)palladium as a radical, in the gas", "ligands": {"Me": "methyl", "PMe3": "trimethylphosphine"}, "about": "Each species is calculated as one uncharged molecule in vacuum, in its lowest form found, whatever its form in a real solid, liquid or vapour. Molecules are chosen to fill series, and some have never been made.", "series": ["Loss of Me from MMe2(PMe3)2 as a radical, in the gas"], "method": {"program": "The DFT code, in Gaussian basis sets, with all electrons and scalar relativity (X2C).", "structures": "Shapes, conformers and spins were searched with the learned potential OrbMol-v2. The lowest few of each spin were then relaxed in PBE0-D3(BJ), which also gave the harmonic vibrations. That used x2c-TZVPPall on C and H, and the energies' basis on other atoms.", "energies": "Single points on those structures, each with a search for lower electronic states, in x2c-TZVPPall (quadruple zeta from K on) with added diffuse functions, and with no counterpoise correction. Open shells are unrestricted, and so is a singlet where that lowers it. Each species has the spin that is lowest in ωB97M-V, which is the main method. ωB97M(2) is a double hybrid. Its second-order term can fail badly for a partly filled d shell, above all in the first row.", "CCSD(T)": "On restricted Hartree–Fock orbitals, in x2c-TZVPPall, plus MP2's change on going to x2c-QZVPPall with added diffuse functions. Hf to Hg instead have cc-pwCVTZ-PP and cc-pwCVQZ-PP, with core potentials. The valence is correlated, with any shells just under it, and the rest is frozen. It isn't extrapolated to a complete basis.", "thermal_terms": "An ideal gas at 1 bar, of rigid rotors with PBE0-D3(BJ)'s unscaled harmonic vibrations. The entropy of modes under about 100 cm⁻¹ is damped by Grimme's formula. Only one conformer counts, so entropies and free energies of floppy molecules are rough. All the methods share these terms, and the spin–orbit shift.", "charges_and_bond_orders": "Intrinsic charges and spin populations come from the DFT code's own form of intrinsic atomic orbitals, and bond orders are Wiberg–Mayer indices in similar orbitals.", "spin_orbit_coupling": "Its shift is that of self-consistent two-component PBE0, in a triple-zeta basis with spin–orbit core potentials on heavy atoms. A light degenerate radical has its first-order lowering instead, and a free F, Cl or Br atom has its hydride's shift plus that lowering (an atom's from the DFT code's built-in PBE atom)."}, "check_against_measurements": "This reaction counts as unchecked, as the check had too few cases like it. On 30 measured transition metals' bond enthalpies (nearly all to F, Cl or methyl, and none of them to Zr or Hf), ωB97M-V is off by a mean of 18 kJ/mol (4.8%), and passes the marks that were set beforehand.", "check_of_the_search": "Of 139 random reactions that were searched again, with 2.5 times the effort and other random starts, 0 of 263 species and 2 of 32 saddles came out over 4 kJ/mol lower. The largest fall in a barrier was 41 kJ/mol (13%). The reaction enthalpies moved by a mean of 0.1 kJ/mol (0.04%). That leaves out 1 whose repeat hadn't ended.", "products_less_reactants": {"enthalpy_at_298_K_kJ_per_mol": {"ωB97M-V": 232.7, "PBE0-D3(BJ)": 224.9, "r²SCAN-D4": 215.7, "ωB97M(2)": 242.8, "CCSD(T)": 239.7}, "agreement": "The 5 values agree on its sign. They span 27 kJ/mol, or 12% of ωB97M-V's.", "its_parts_kJ_per_mol": {"ωB97M-V electronic energy": 249.0, "spin–orbit shift": 0.0, "PBE0-D3(BJ) zero-point energy": -23.7, "heating to 298 K": 7.4}, "PBE0-D3(BJ)_entropy_at_298_K_J_per_mol_K": 187, "ωB97M-V_Gibbs_energy_at_1_bar_kJ_per_mol": {"298 K": 177, "500 K": 140, "700 K": 104}, "D3(BJ)_dispersion's_part_of_PBE0's_value_kJ_per_mol": 18.1}, "the_broken_bond_in_PBE0-D3(BJ)": {"ligand": "Me", "distances_Å": {"Pd–C": 2.091}, "bond_order": 0.55, "relaxed_force_constant_N_per_m": 180, "ligand's_intrinsic_charge_e": -0.39, "ligand's_Bader_charge_e": -0.3, "electronic_energy_to_part_the_unrelaxed_fragments_kJ_per_mol": 290, "their_relaxation_afterwards_kJ_per_mol": {"the rest": -12, "the ligand": -36}}, "ceilings_on_the_rate": {"method": "A rough ceiling, as no path was searched: the equilibrium constant, times the rate at which the two products would rejoin if every collision of hard spheres 5 Å across did so, and at most kT/h. A barrier to rejoining, a change of spin or the need to line up makes the real rate lower, perhaps by powers of ten. It's the forward rate alone, in the high-pressure limit, so a small molecule at a reactor's pressure can be far slower, and a surface far faster. The rates aren't checked against measurements, and an error of 10 kJ/mol changes one 8-fold at 300 °C. The methods share their entropies, whose error can be tenfold too, and isn't in the spread.", "200 °C": {"log10_of_the_rate_per_s": {"ωB97M-V": -6.0, "PBE0-D3(BJ)": -5.1, "r²SCAN-D4": -4.1, "ωB97M(2)": -7.1, "CCSD(T)": -6.8}, "spread_across_methods_in_powers_of_ten": 3.0, "in_ωB97M-V": {"set_by": "the products' parting", "ΔH_kJ_per_mol": 233, "log10_of_the_prefactor_of_exp(−ΔH/RT)_per_s": 19.8}}, "300 °C": {"log10_of_the_rate_per_s": {"ωB97M-V": -1.6, "PBE0-D3(BJ)": -0.9, "r²SCAN-D4": 0.0, "ωB97M(2)": -2.5, "CCSD(T)": -2.2}, "spread_across_methods_in_powers_of_ten": 2.5, "in_ωB97M-V": {"set_by": "the products' parting", "ΔH_kJ_per_mol": 233, "log10_of_the_prefactor_of_exp(−ΔH/RT)_per_s": 19.7}}, "400 °C": {"log10_of_the_rate_per_s": {"ωB97M-V": 1.5, "PBE0-D3(BJ)": 2.1, "r²SCAN-D4": 2.8, "ωB97M(2)": 0.7, "CCSD(T)": 1.0}, "spread_across_methods_in_powers_of_ten": 2.1, "in_ωB97M-V": {"set_by": "the products' parting", "ΔH_kJ_per_mol": 232, "log10_of_the_prefactor_of_exp(−ΔH/RT)_per_s": 19.6}}}, "species": [{"species": "PdMe2(PMe3)2", "name": "dimethylbis(trimethylphosphine)palladium", "formula": "C8H24P2Pd", "spin": "singlet", "spins_tried": ["singlet", "triplet"], "starts_relaxed": {"by the learned potential": 38, "by DFT, until clearly higher": 6}, "in_PBE0-D3(BJ)": {"bonds_to_the_centre": [{"ligand": "Me", "count": 2, "distances_Å": {"Pd–C": 2.091}, "bond_order": 0.55, "relaxed_force_constant_N_per_m": 180, "ligand's_intrinsic_charge_e": -0.39}, {"ligand": "PMe3", "count": 2, "distances_Å": {"Pd–P": 2.291}, "bond_order": 0.44, "relaxed_force_constant_N_per_m": 143, "ligand's_intrinsic_charge_e": 0.22}], "angles_degrees": {"C–Pd–C": [83], "C–Pd–P": [86, 169], "P–Pd–P": [105]}, "centre's_charge_e": {"intrinsic": 0.35, "Bader": 0.12}, "dipole_moment_D": 5.38, "highest_filled_level_eV": -5.55, "orbital_gap_eV": 5.15, "zero_point_energy_kJ_per_mol": 793.1, "entropy_at_298_K_J_per_mol_K": 590, "strongest_harmonic_infrared_bands_[cm⁻¹,km/mol]": [[958, 270], [976, 98], [3021, 147], [3050, 101], [3095, 79]], "atoms_Å": "Pd 0.000 0.000 0.000; C -0.683 1.942 -0.366; H -1.188 2.314 0.527; H -1.420 1.886 -1.173; H 0.074 2.679 -0.652; C -1.772 -0.146 1.099; H -2.148 -1.155 1.291; H -2.555 0.409 0.581; H -1.597 0.338 2.065; C 3.063 -0.634 -1.861; P 1.797 0.565 -1.304; C 2.864 1.855 -0.578; C 1.328 1.290 -2.911; H 2.584 -1.440 -2.419; H 3.573 -1.067 -1.001; H 3.801 -0.150 -2.504; H 2.254 2.710 -0.288; H 3.339 1.458 0.320; H 3.636 2.178 -1.281; H 0.638 2.117 -2.751; H 2.204 1.642 -3.459; H 0.815 0.531 -3.504; C -0.801 -3.368 -0.023; P 0.387 -2.161 0.657; C 0.229 -2.412 2.457; C 1.961 -3.046 0.357; H -0.671 -3.423 -1.104; H -0.652 -4.361 0.408; H -1.816 -3.031 0.179; H -0.731 -2.025 2.796; H 1.017 -1.852 2.962; H 0.314 -3.468 2.719; H 1.933 -4.049 0.790; H 2.785 -2.492 0.807; H 2.146 -3.129 -0.714"}}, {"species": "PdMe(PMe3)2", "name": "methylbis(trimethylphosphine)palladium", "formula": "C7H21P2Pd", "spin": "doublet", "⟨S²⟩_in_ωB97M-V": 0.755, "starts_relaxed": {"by the learned potential": 32, "by DFT, until clearly higher": 3}, "in_PBE0-D3(BJ)": {"bonds_to_the_centre": [{"ligand": "Me", "count": 1, "distances_Å": {"Pd–C": 2.144}, "bond_order": 0.59, "relaxed_force_constant_N_per_m": 128, "ligand's_intrinsic_charge_e": -0.45}, {"ligand": "PMe3", "count": 2, "distances_Å": {"Pd–P": 2.28}, "bond_order": 0.52, "relaxed_force_constant_N_per_m": 137, "ligand's_intrinsic_charge_e": 0.19}], "angles_degrees": {"C–Pd–P": [94], "P–Pd–P": [172]}, "centre's_charge_e": {"intrinsic": 0.06, "Bader": -0.11}, "centre's_intrinsic_spin_population": 0.39, "dipole_moment_D": 1.26, "highest_filled_level_eV": -3.68, "orbital_gap_eV": 2.5, "zero_point_energy_kJ_per_mol": 691.2, "entropy_at_298_K_J_per_mol_K": 582, "strongest_harmonic_infrared_bands_[cm⁻¹,km/mol]": [[957, 423], [3037, 73], [3047, 79], [3110, 79], [3134, 88]], "atoms_Å": "Pd 0.000 0.000 0.000; C -0.706 0.857 1.834; H -1.603 1.461 1.679; H 0.097 1.498 2.209; H -0.930 0.092 2.580; C 1.895 -3.075 0.122; P 0.866 -1.850 1.013; C 1.931 -1.462 2.443; C -0.394 -2.930 1.773; H 2.222 -3.884 0.780; H 2.768 -2.573 -0.294; H 1.320 -3.491 -0.705; H 2.242 -2.366 2.971; H 2.815 -0.925 2.097; H 1.385 -0.810 3.124; H -1.020 -2.335 2.437; H -1.031 -3.348 0.992; H 0.065 -3.745 2.338; C -0.302 3.368 -0.641; P -0.767 1.723 -1.282; C -0.346 1.897 -3.055; C -2.587 1.846 -1.333; H -0.773 4.170 -1.214; H 0.781 3.479 -0.688; H -0.605 3.438 0.404; H -0.801 2.790 -3.493; H 0.737 1.955 -3.161; H -0.691 1.014 -3.593; H -2.972 1.872 -0.314; H -2.913 2.743 -1.867; H -2.996 0.965 -1.827"}}, {"species": "Me", "name": "methyl radical", "formula": "CH3", "smiles": "[CH3]", "spin": "doublet", "⟨S²⟩_in_ωB97M-V": 0.753}], "run_times": ["search over shapes, conformers and spins, with the learned potential OrbMol-v2, 3 runs (4 to 35 atoms): 14 to 624 s each on 4 vCPUs (AMD EPYC).", "PBE0-D3(BJ) relaxations and vibrations, in the DFT code, 2 runs (31 to 35 atoms): 742 to 772 s each on 16 vCPUs (AMD EPYC).", "single points in four functionals, with PBE0's charges and bond orders, in the DFT code, 2 runs (31 to 35 atoms): 301 to 333 s each on 16 vCPUs (AMD EPYC).", "PBE0-D3(BJ) relaxations and vibrations, in the DFT code (4 atoms): 14 s on 4 vCPUs (Intel Xeon).", "single points in four functionals, with PBE0's charges and bond orders, in the DFT code (4 atoms): 15 s on 4 vCPUs (AMD EPYC).", "PBE0 single points without and with spin–orbit coupling, in the DFT code (35 atoms): 37 s on 16 vCPUs (AMD EPYC).", "CCSD(T) in a triple-zeta basis, and MP2 in a quadruple-zeta one, in the DFT code, 2 runs (31 to 35 atoms): 110 to 201 s each on one H200.", "PBE0 single points without and with spin–orbit coupling, in the DFT code (31 atoms): 238 s on 8 vCPUs (AMD EPYC).", "PBE0 single points without and with spin–orbit coupling, in the DFT code (4 atoms): 3 s on 4 vCPUs (AMD EPYC).", "CCSD(T) in a triple-zeta basis, and MP2 in a quadruple-zeta one, in the DFT code (4 atoms): 4 s on 4 vCPUs (AMD EPYC).", "PBE0-D3(BJ) single points of the two unrelaxed fragments, in the DFT code (31 atoms): 31 s on 8 vCPUs (AMD EPYC)."]}